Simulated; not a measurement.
{"formula": "NaNp2F9", "space_group": "Pnma", "property": "Bader charges", "method": {"name": "r²SCAN+U (U = 1 eV on Np), with Bader's analysis of the density", "program": "our DFT code", "known_error": "In our tests on over 100 crystals, our DFT code's and VASP's mean charges of an element differed by 0.01 e in the median, and by about 0.3 e at most, in perchlorates, where our DFT code's match a calculation with all the electrons."}, "notes": ["A Bader charge is not an oxidation state: in a salt it's usually smaller, and in an alloy it also counts how the atoms share the space.", "Our own script averages the atoms' charges, and gives any maximum of the density on a bond between two like atoms of a non-metal or metalloid to those atoms.", "The values leave out spin–orbit coupling.", "The remaining notes are on the crystal's structure and ground state.", "The ground state's moments on neptunium are the spins alone, without the orbital moments that spin–orbit coupling brings. The real moments on neptunium, and their order, may be quite different, or they may vanish.", "With spin–orbit coupling a gap in r²SCAN+U is usually too narrow, so it needn't be nearer the real one than the gap without.", "r²SCAN+U can choose the wrong magnetic order, or give one to a crystal that really has none."], "caution": "The crystal's structure or ground state is in some doubt; see the notes after the results.", "structure": {"cell": {"a": 8.684, "b": 11.171, "c": 6.87}, "sites": [["Na", "4c", 0.113, 0.25, 0.2131], ["Np", "8d", 0.1672, 0.0486, 0.6688], ["F", "4c", 0.1663, 0.25, 0.6593], ["F", "8d", 0.0044, 0.6048, 0.5783], ["F", "8d", 0.074, 0.5777, 0.2041], ["F", "8d", 0.1994, 0.1026, 0.9855], ["F", "8d", 0.2163, 0.6103, 0.8631]], "relaxed_in": "r²SCAN+U (U = 1 eV on Np)", "starting_structure": "a measured one from the Crystallography Open Database"}, "values": {"mean_charges_e": {"Na": 0.93, "Np": 2.89, "F": -0.75}, "mean_basin_volumes_Å3": {"Na": 9.2, "Np": 14.6, "F": 13.9}}, "ground_state": {"method": "r²SCAN+U", "program": "our DFT code", "energy_above_hull_meV_per_atom": 0, "magnetic_order": "ferromagnetic", "kind_of_order_is_decided_in_this_method": false}, "notes_on_the_results": {"notes": ["The basins leave out 2% of the cell, where the density is under 0.001 electrons per bohr³.", "The remaining notes are on the crystal's structure and ground state.", "The crystal's relaxation moved far from the starting structure.", "The magnetic order is undecided, since the lowest states are too close to rank with confidence.", "The gap depends on the order: in r²SCAN+U and on the same k-points, another state, with opposed spins and no net moment, has a gap that is 0.14 eV wider.", "The ground state's band edges weren't searched for again with spin–orbit coupling, so its gap with that may be too wide."]}, "run_times": {"this_property": ["Our DFT code, r²SCAN+U single point with Bader charges (48 atoms, 72 k-points, spin-polarised): 3.0 min on 16 vCPUs (AMD EPYC)."]}}